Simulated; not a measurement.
{"formula": "CrCoIr2", "space_group": "Amm2", "property": "plasma frequency and Fermi velocity", "method": {"name": "r²SCAN", "program": "The DFT code and BoltzTraP2 26.3.1", "known_error": "In our tests on 28 metals, its plasma frequencies missed the measured ones by 13% in the median and were mostly too high, most of all in the magnets Fe and FeSn, at 1.7 and 2.6 times the measured."}, "notes": ["BoltzTraP2 interpolated the bands from 325 irreducible k-points. The sums over the Fermi surface are at 300 K, without spin–orbit coupling. The plasma frequency is Drude's, unscreened. All electrons are taken to have one mean free path λ, which isn't calculated. Correlations that make electrons heavier are left out.", "These are the figures of the magnetic order that is given, and can change much with that order.", "The remaining notes are on the crystal's structure and ground state.", "r²SCAN puts the magnetic metals Cr, Fe and Co too low in energy beside many of their compounds, so one that has been made can seem unstable, most of all where that element is among its competing phases.", "r²SCAN can give a metal moments that are too large, or that the real one lacks, and can choose the wrong order."], "values": {"plasma_frequency_eV": 4.36, "rms_fermi_velocity_1e5_m_per_s": 3.5, "resistivity_times_mean_free_path_1e-16_ohm_m2": 10.0, "lowest_plasma_frequency_eV": 4.24, "highest_plasma_frequency_eV": 4.58, "resistivity_times_mean_free_path_along_best_axis_1e-16_ohm_m2": 8.29, "resistivity_times_mean_free_path_along_worst_axis_1e-16_ohm_m2": 11.2, "spin_polarisation_of_current_percent": -42}, "structure": {"cell": {"a": 4.236, "b": 5.344, "c": 9.286}, "sites": [["Cr", "2a", 0, 0, 0], ["Cr", "2b", 0.5, 0, 0.3337], ["Co", "4d", 0, 0.2511, 0.2495], ["Ir", "2a", 0, 0, 0.4968], ["Ir", "2b", 0.5, 0, 0.8354], ["Ir", "4e", 0.5, 0.2478, 0.0889]], "relaxed_in": "r²SCAN", "starting_structure": "a calculated one from the Open Quantum Materials Database"}, "ground_state": {"method": "r²SCAN", "program": "dft", "energy_above_hull_meV_per_atom": 63, "magnetic_order": "ferrimagnetic"}, "notes_on_the_results": {"notes": ["The plasma frequency is 4.58 eV along a, 4.24 along c and 4.24 along b, with a root mean square of 4.36.", "The resistivity times λ is 8.29 × 10⁻¹⁶ Ω m² along a, 11.1 along b and 11.2 along c, with a harmonic mean of 10.0.", "The mean plasma frequency is 2.34 eV for the majority spin and 3.68 eV for the minority spin, which add in squares. In these sums the two spins have 0.28 and 0.50 states per eV and atom, with root-mean-square velocities of 3.13 and 3.69 × 10⁵ m/s. With one relaxation time, the current's spin polarisation is 42%, in favour of the minority spin.", "The remaining notes are on the crystal's structure and ground state.", "Another structure of this formula, one from OQMD in space group Pmmn, lies 12 meV per atom below the crystal."]}, "run_times": {"this_property": ["r²SCAN single point with band energies, 3 runs (8 atoms, 864 k-points, spin-polarised): from 38 s (bands at 125 k-points) to 64 s (bands at 320 k-points) on 16 vCPUs (Intel Xeon), summing to 2.6 min.", "BoltzTraP2, band interpolation and Boltzmann transport, 2 runs (8 atoms): 10 s (17 bands, 125 irreducible k-points) and 10 s (18 bands, 325 irreducible k-points) on 4 vCPUs (AMD EPYC).", "Together these used 42 vCPU-minutes."]}}